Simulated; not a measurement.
{"formula": "PaRuAsH", "space_group": "P4/nmm", "property": "plasma frequency and Fermi velocity", "method": {"name": "r²SCAN", "program": "The DFT code and BoltzTraP2 26.3.1", "known_error": "In our tests on 28 metals, its plasma frequencies missed the measured ones by 13% in the median and were mostly too high, most of all in the magnets Fe and FeSn, at 1.7 and 2.6 times the measured."}, "notes": ["BoltzTraP2 interpolated the bands from 168 irreducible k-points. The sums over the Fermi surface are at 300 K, without spin–orbit coupling. The plasma frequency is Drude's, unscreened. All electrons are taken to have one mean free path λ, which isn't calculated. Correlations that make electrons heavier are left out.", "In reality an actinide's 5f bands are much changed by spin–orbit coupling and by correlation, which are left out, so these figures are only a rough guide wherever those bands reach the Fermi level.", "The remaining notes are on the crystal's structure and ground state.", "Few compounds of Pa have been made, so a missing competing phase is likelier than usual.", "DFT can miss strong correlation in the 5f bands of protactinium, so the real states at the Fermi level may be quite different."], "values": {"plasma_frequency_eV": 3.33, "rms_fermi_velocity_1e5_m_per_s": 3.13, "resistivity_times_mean_free_path_1e-16_ohm_m2": 14.9, "lowest_plasma_frequency_eV": 2.85, "highest_plasma_frequency_eV": 3.54, "resistivity_times_mean_free_path_along_best_axis_1e-16_ohm_m2": 13.2, "resistivity_times_mean_free_path_along_worst_axis_1e-16_ohm_m2": 20.1}, "structure": {"origin_choice": 2, "cell": {"a": 4.119, "c": 6.863}, "sites": [["Pa", "2c", 0.25, 0.25, 0.3258], ["Ru", "2a", 0.75, 0.25, 0], ["As", "2c", 0.25, 0.25, 0.7896], ["H", "2b", 0.75, 0.25, 0.5]], "relaxed_in": "r²SCAN", "starting_structure": "a calculated one from the Alexandria database"}, "ground_state": {"method": "r²SCAN", "program": "dft", "energy_above_hull_meV_per_atom": 0, "magnetic_order": "none"}, "notes_on_the_results": {"notes": ["The plasma frequency is 3.54 eV in the ab plane and 2.85 along c, with a root mean square of 3.33. On their own k-mesh, these sums have 0.63 states per eV and atom at the Fermi level.", "The resistivity times λ is 13.2 × 10⁻¹⁶ Ω m² in the ab plane and 20.1 along c, with a harmonic mean of 14.9."]}, "run_times": {"this_property": ["r²SCAN single point with band energies, 2 runs (8 atoms, 384 k-points): 13 s (bands at 75 k-points) and 15 s (bands at 168 k-points) on 4 vCPUs (Intel Xeon).", "r²SCAN single point with band energies (8 atoms, 384 k-points, bands at 320 k-points): 7 s on 16 vCPUs (AMD EPYC).", "BoltzTraP2, band interpolation and Boltzmann transport, 2 runs (8 atoms, 5 bands): 5 s (75 irreducible k-points) and 6 s (168 irreducible k-points) on 4 vCPUs (AMD EPYC).", "Together these used 4.5 vCPU-minutes."]}}